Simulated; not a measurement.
{"formula": "GaSb3(PO4)6", "space_group": "R3", "property": "refractive index and optical absorption", "method": {"name": "r²SCAN by independent particles, moved to HSE06's gap, without excitons, local fields, phonons or spin–orbit coupling", "program": "dft", "known_error": "In our tests on 54 crystals with direct gaps over 1.2 eV, it missed the refractive index measured below the gap by 3% on average, while Abbe numbers were about a quarter too high, and absorption near the edge was often only half the measured."}, "notes": ["If p, d or f levels of Sb form a band edge, spin–orbit coupling mixes them, which can brighten a weak or forbidden transition, though not one that parity forbids.", "The remaining notes are on the crystal's structure and ground state.", "The gap in r²SCAN is typically 20 to 30% too narrow, by our tests."], "values": {"refractive_index_at_long_wavelengths": 1.64, "electronic_permittivity": 2.71, "refractive_index_at_589_nm": 1.66, "birefringence_at_long_wavelengths": 0.001, "birefringence_at_589_nm": 0.002, "abbe_number": 56, "onset_of_direct_absorption_at_1_per_μm_eV": 5.56, "onset_above_band_gap_eV": 0.66, "onset_of_direct_absorption_at_10_per_μm_eV": 5.86, "direct_absorption_at_589_nm_per_μm": 0, "efficiency_of_an_ideal_solar_cell_0.5_μm_thick_by_direct_absorption_percent": 0.0}, "structure": {"cell": {"a": 8.265, "c": 22.303}, "sites": [["Ga", "3a", 0, 0, 0.0005], ["Sb", "3a", 0, 0, 0.21], ["Sb", "3a", 0, 0, 0.5082], ["Sb", "3a", 0, 0, 0.7161], ["P", "9b", 0.0043, 0.7096, 0.6086], ["P", "9b", 0.0499, 0.3808, 0.7745], ["O", "9b", 0.007, 0.1975, 0.0504], ["O", "9b", 0.0347, 0.8322, 0.9491], ["O", "9b", 0.0833, 0.8608, 0.5587], ["O", "9b", 0.0885, 0.8651, 0.2596], ["O", "9b", 0.1468, 0.6846, 0.334], ["O", "9b", 0.1658, 0.467, 0.4371], ["O", "9b", 0.1926, 0.4424, 0.8269], ["O", "9b", 0.1952, 0.4452, 0.1244]], "relaxed_in": "r²SCAN", "starting_structure": "a guess, made by putting other elements into another crystal's structure, and relaxing or resizing it with learned potentials"}, "ground_state": {"method": "r²SCAN", "program": "dft", "energy_above_hull_meV_per_atom": 0, "magnetic_order": "none"}, "notes_on_the_results": {"notes": ["Every transition is moved up by 1.16 eV, which makes the least direct gap 4.94 eV, as in HSE06. The band gap in HSE06 is 4.90 eV, and without phonons nothing is absorbed between the two.", "The transition across r²SCAN's least direct gap, at Γ, is weak: its Kane energy 2|p|²/m is 0.04 eV, as a mean over polarisations (0.06 across c and 0.00 along c). That is summed over the 2 transitions within about 0.03 eV of the lowest. The first transition at that point whose mean Kane energy is 1 eV or more lies 1.74 eV higher.", "Direct absorption that is under 1 per μm, but can still matter in a thick piece, begins at the least direct gap of 4.94 eV.", "The polarisations' onsets lie close together: their spread, from where one reaches 1 per μm to where all do, is 0.02 eV.", "Up to 12 eV, the mean ε₂, smoothed, has a peak of 1.3 at 7.6 eV.", "The onsets share the error of HSE06's gap. In our tests on crystals other than halides to which it gave 4 to 6 eV, HSE06 missed 14 measured band gaps by 0.4 eV on average, nearly always too narrow, and 28 edges of absorption by as much, either way."]}, "run_times": {"this_property": ["HSE06 single point with band energies (34 atoms, 16 k-points, bands at 3 k-points): 55 s on 16 vCPUs (AMD EPYC).", "r²SCAN single point with independent-particle optics, 2 runs (34 atoms, 50 k-points): 19 s (1 k-point for the optics, 57 empty bands) and 3.8 min (97 empty bands) on 16 vCPUs (AMD EPYC).", "Together these used 80 vCPU-minutes."]}}